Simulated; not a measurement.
{"formula": "Ba3Al5", "space_group": "P6_3/mmc", "property": "phonon-limited electrical resistivity", "method": {"name": "Harmonic phonons and their coupling to the electrons by linear response in r²SCAN, without spin–orbit coupling, and then the Boltzmann equation, whose result our own script scales to the converged plasma energy", "program": "dft", "known_error": "In our tests it gave 0.35 to 1.6 times the measured resistivities of 37 compounds, and typically 0.85 times."}, "notes": ["The mesh of phonons stands for a supercell 12 Å wide. The electrons' smearing of 0.4 eV, with which the phonons were calculated, can hide a weak charge-density wave. For the sums over the Fermi surface, the phonons and their coupling were interpolated onto a much denser mesh.", "The resistivity that is given without an axis is the inverse of the conductivity's mean over directions, the mean free path is a mean too, and the plasma energy a root mean square.", "In our tests on 20 superconductors, λ in r²SCAN was typically 1.5 times the value inferred from experiment."], "caution": "Some of these results are doubtful; see the notes after them.", "structure": {"cell": {"a": 6.041, "c": 14.856}, "sites": [["Ba", "2a", 0, 0, 0], ["Ba", "4f", "1/3", "2/3", 0.126], ["Al", "4f", "1/3", "2/3", 0.616], ["Al", "6h", 0.8439, 0.6878, 0.25]], "relaxed_in": "r²SCAN", "starting_structure": "a calculated one from the Materials Project"}, "values": {"resistivity_300K_microohm_cm": 130, "resistivity_by_axis_300K_microohm_cm": {"a": 140, "c": 120}, "resistivity_rise_300K_percent_per_K": 0.35, "resistivity_77K_microohm_cm": 26, "resistivity_of_8nm_wire_along_best_of_three_axes_300K_microohm_cm": 140, "current_weighted_mean_free_path_300K_nm": 3.5, "drude_lifetime_300K_fs": 6.1, "electronic_thermal_conductivity_by_wiedemann_franz_300K_W_per_m_K": 5.5, "plasma_energy_eV": 2.5, "plasma_energy_by_axis_eV": {"a": 2.2, "c": 2.9}, "root_mean_square_fermi_speed_1e6_m_per_s": 0.36, "states_of_both_spins_at_fermi_level_per_eV_per_atom": 0.52, "electron_phonon_coupling_lambda": 0.96, "transport_electron_phonon_coupling": 0.91, "phonon_energy_below_which_half_of_the_transport_coupling_lies_meV": 9.6, "phonon_energy_below_which_half_of_the_resistivity_at_77K_lies_meV": 7.4}, "ground_state": {"method": "r²SCAN", "program": "dft", "energy_above_hull_meV_per_atom": 4, "magnetic_order": "none"}, "notes_on_the_results": {"notes": ["The density of states is averaged over much less than 0.1 eV, and a mean over that range differs from it.", "In μΩ cm, the resistivity is 1207 times the transport coupling, λ_tr, over the square of the plasma energy in eV, times 0.97 for how fully 300 K excites the phonons, and times 0.75 for the rest: the current favours the states that scatter least, and the bands change within kT of the Fermi level. The rise with temperature and the value at 77 K are by Ziman's formula, which at 77 K lay 10 to 80% above the full Boltzmann equation in our tests.", "The wire is a square one along c, the best of three directions at right angles, whose walls scatter every electron diffusely. Wires in other directions may differ: in our two tests on cubic metals, they gave up to 7% more in NiAl, and about twice as much in ReO₃.", "The mean free path isn't scaled to the converged plasma energy, and its convergence with the mesh for the Fermi surface wasn't checked. With an eighth of the points on the mesh for the Fermi surface, the resistivity comes out 2% higher, and changes by up to 3% along single directions, and the wire's differs by 1%. The full mesh's density of states is within 3% of the converged one. The phonons' own mesh wasn't refined. At q = (0, 0, 0.5) and q = (0.5, 0, 0.5) in the reciprocal axes of the cell that is given, where a distortion would double the primitive cell, the phonons are merely interpolated, so an instability there could be missed."]}, "run_times": {"this_property": ["r²SCAN single point, 2 runs (16 atoms): 6 s (32 k-points) and 11 s (256 k-points) on 4 vCPUs (AMD EPYC).", "r²SCAN relaxation (16 atoms, 108 k-points, 2 steps): 6 s on 16 vCPUs (AMD EPYC).", "r²SCAN DFPT electron–phonon coupling with its ground state, Boltzmann resistivity and Eliashberg equations (16 atoms, 108 k-points, 4-point q-mesh, 2,048-point fine k- and q-mesh): 49 min on 60 vCPUs (Intel Xeon).", "Together these used 49 vCPU-hours."]}}